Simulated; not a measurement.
{"formula": "CdC4N2H4Cl2", "space_group": "C2/m", "property": "Bader charges", "method": {"name": "r²SCAN+rVV10, with Bader's analysis of the density", "program": "our DFT code", "known_error": "In our tests on over 100 crystals, our DFT code's and VASP's mean charges of an element differed by 0.01 e in the median, and by about 0.3 e at most, in perchlorates, where our DFT code's match a calculation with all the electrons."}, "notes": ["A Bader charge is not an oxidation state: in a salt it's usually smaller, and in an alloy it also counts how the atoms share the space.", "Our own script averages the atoms' charges, and gives any maximum of the density on a bond between two like atoms of a non-metal or metalloid to those atoms.", "The remaining notes are on the crystal's structure and ground state.", "The gap in r²SCAN+rVV10 is typically 20 to 30% too narrow, by our tests."], "structure": {"cell": {"a": 11.722, "b": 7.524, "c": 3.725, "beta": 94.37}, "sites": [["Cd", "2a", 0, 0, 0], ["C", "8j", 0.0912, 0.4078, 0.9104], ["N", "4g", 0, 0.3164, 0], ["H", "8j", 0.1647, 0.3332, 0.8348], ["Cl", "4i", 0.1578, 0, 0.537]], "relaxed_in": "r²SCAN+rVV10", "starting_structure": "a measured one from the Crystallography Open Database"}, "values": {"mean_charges_e": {"Cd": 1.23, "C": 0.55, "N": -1.31, "H": 0.13, "Cl": -0.68}, "mean_basin_volumes_Å3": {"Cd": 15.4, "C": 9.6, "N": 13.6, "H": 5.6, "Cl": 30.3}}, "ground_state": {"method": "r²SCAN+rVV10", "program": "our DFT code", "energy_above_hull_meV_per_atom": 196, "magnetic_order": "none"}, "run_times": {"this_property": ["Our DFT code, r²SCAN+rVV10 single point with Bader charges (13 atoms, 240 k-points): 8 s on 16 vCPUs (AMD EPYC)."]}}